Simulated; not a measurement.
{"formula": "CaTe2", "space_group": "Pa-3", "property": "point defect", "of": {"defect": "Se on Te's site"}, "method": {"name": "r²SCAN+rVV10 supercell at one k-point, searched from several starting structures in PBEsol, corrected for its size, and set against HSE06's band edges", "program": "VASP 6.6.1, with our DFT code for the band edges and the permittivity, and pydefect 0.10.1 for the correction"}, "notes": ["Charges from +2 to −2 were calculated, in a supercell of 48 atoms whose images lie 13.0 Å apart. There, at one mean-value k-point, away from Γ, VASP relaxed 21 defect structures with PBEsol, and then, with r²SCAN+rVV10, the best at each charge that the defect held. A relaxation stops, often at its first step in the second functional, once it is predicted to gain under 4 meV more in the first or 8 meV in the second, and that gain is counted. One that runs out of steps may have up to 50 meV left. The size correction (after Kumagai and Oba) uses a static permittivity of 8.9.", "An electron that might trap itself beside it wasn't sought. Only the nearest neighbours are listed, so longer bonds may be left out. HSE06 often makes so wide a gap too narrow, by a few tenths of an eV or, in the widest, by over 2 eV, so levels may lie further from one edge or both than is given, and one just inside the true gap may be missed. The edges' error also passes into the formation energies of charged states, and of those with a shallow or localised carrier.", "The remaining notes are on the crystal's structure and ground state.", "The gap in r²SCAN+rVV10 is typically 20 to 30% too narrow, by our tests.", "With spin–orbit coupling a gap in r²SCAN+rVV10 is usually too narrow, so it needn't be nearer the real one than the gap without."], "caution": "Some of these results are doubtful; see the notes after them.", "values": {"host_band_gap_eV": 2.59, "stable_charges": [0], "further_charges_may_be_stable": true, "transition_levels": [], "formation_energy_with_fermi_level_at_valence_band_top_eV": {"0": 0.46}, "formation_energy_with_fermi_level_in_mid_gap_eV": 0.46, "growth_for_these_energies": {"favours_the_defect": "most", "chemical_potentials_from_elements_at_0_K_eV": {"Se": -0.82, "Te": 0.0}, "in_equilibrium_with": ["the phases into which the crystal would decompose, in its place", "solid CaTe from the Materials Project", "solid CaSe from the Materials Project"]}}, "structure": {"cell": {"a": 7.522}, "sites": [["Ca", "4a", 0, 0, 0], ["Te", "8c", 0.3937, 0.3937, 0.3937]], "relaxed_in": "r²SCAN+rVV10", "starting_structure": "a guess, made by putting other elements into another crystal's structure, and relaxing or resizing it with learned potentials"}, "ground_state": {"method": "r²SCAN+rVV10", "program": "our DFT code", "energy_above_hull_meV_per_atom": 86, "magnetic_order": "none"}, "notes_on_the_results": {"notes": ["Aligned by the mean electrostatic potential, HSE06's valence-band top lies 0.31 eV below r²SCAN+rVV10's, and its conduction-band bottom 0.26 eV above r²SCAN+rVV10's, whose gap is 2.02 eV with the supercell's settings. These values leave out spin–orbit coupling, which narrows the ground state's gap by 0.12 eV. Unless it is said below, a deep level stays put while those edges move, so its depth changes by that edge's shift.", "At a charge of 0, it has 1 Te at 2.60 Å and 3 Ca at 2.98 Å, where Te had 1 Te at 2.77 Å and 3 Ca at 3.17 Å. At a charge of −2, it has 4 Ca at 2.79 to 2.94 Å, where Te had 1 Te at 2.77 Å and 3 Ca at 3.17 Å (of which 1 Te is now 3.90 Å away), and lies 1.3 Å off the site, and one Ca atom has moved 0.9 Å towards the defect's site.", "These energies put the crystal 86 meV per atom above its competing phases of other formulas, so it is taken as level with them, which narrows the chemical potentials' range or fixes them.", "The following capture's numbers are only for information, and aren't settled, since the energy of one of its two charges isn't. At a charge of −2 the defect can capture a hole from the valence-band top, which frees 1.84 eV. The atoms then move, by 14.4 amu^½ Å in mass-weighted distance, and give 0.71 eV to phonons, so the emission peaks at 1.14 eV. Of that relaxation, 0.05 eV is the correction for the cell's size, mostly for the ions' polarisation beyond it. The motion and its forces are only those within the cell. By the forces that set off that motion, the phonons' mean energy is 10 meV, and so the Huang–Rhys factor is 68. That makes the band 0.20 eV wide at half its height in the cold, and 0.45 eV at 300 K. The two states' parabolas cross 0.46 eV up, which is the classical barrier to capture without light. Any error in HSE06's gap passes into these energies. This capture is at the level (−1/−2), 1.84 eV above the valence-band top and 0.75 eV below the conduction-band bottom. That isn't among the levels above, since the state at a charge of −1 misses being stable by 0.08 eV where it comes nearest. In that state, with one unpaired electron and 89% of the atoms' spin on one Te and one Se, it has 3 Ca at 2.84 Å and 1 Te at 3.07 Å, where Te had 1 Te at 2.77 Å and 3 Ca at 3.17 Å, and lies 0.4 Å off the site.", "At a charge of −2, but for the move of the conduction-band bottom to HSE06's, electrons are bound hardly more deeply than in the perfect crystal, if at all, and may lie on the host. So that charge isn't counted. Whether a charge more negative than 0 is stable isn't known, since that turns on an energy that this method can't give.", "These numbers aren't settled, and are only for information. With the Fermi level at the valence-band top, the formation energy came out at 2.46 eV at a charge of −1 and 4.30 eV at −2. Counted from the valence-band top, the runs put the level (0/−2) at 1.92 eV.", "No growth is in equilibrium with so unstable a crystal. Its own atoms' chemical potentials are on average 0.09 eV higher than those that are used, and one element's may be many times that, which would shift the formation energies, but not the levels.", "The remaining notes are on the crystal's structure and ground state.", "Another structure of this formula, one built by analogy with a form of BaTe₂, in space group I4/mcm, lies 40 meV per atom below the crystal."], "on_the_method": {"known_error": "This sort of defect wasn't checked systematically, but donors' levels deeper than 0.1 eV were 0.4 eV from measured ones on average, and anion vacancies' 0.6 eV; formation energies were 0.5 eV off for Schottky and Frenkel pairs, nearly all in halides, and a like calculation of neutral oxygen vacancies was 0.8 eV off."}}, "run_times": {"this_property": ["Our DFT code, r²SCAN single point, 2 runs (12 atoms): 3 s (3×3×3 k-mesh) and 4 s (5×5×5 k-mesh) on 4 vCPUs (AMD EPYC).", "Our DFT code, r²SCAN single point with band energies, 4 runs (12 atoms): from 5 s (3×3×3 k-mesh, bands at 17 k-points) to 7 s (54 k-points, bands at 4 k-points) on 4 vCPUs, summing to 25 s.", "Our DFT code, HSE06 single point with band energies (12 atoms, 3×3×3 k-mesh, bands at 3 k-points): 71 s on 16 vCPUs (Intel Xeon).", "Our DFT code, r²SCAN DFPT Γ-point phonons, permittivity and Born charges with their ground state (12 atoms, 32 k-points, further k-points of its own for the field's response): 58 s on 16 vCPUs (Intel Xeon).", "pydefect, finite-size charge corrections, 21 runs: 1 to 3 s each on 4 vCPUs (AMD EPYC), summing to 48 s.", "Its runs, timed or not, include those on the perfect crystal, and any on an element, but not those behind its hull of competing phases."]}}